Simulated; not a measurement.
{"formula": "La5Co2Te2", "space_group": "Cmcm", "property": "relaxed structure and formation energy", "method": {"name": "r²SCAN+rVV10", "program": "dft", "known_error": "On compounds with a large volume per atom in our tests, it missed measured formation enthalpies by 0.06 eV per atom and volumes by 1.7% on average. Its competing phases and elements may have used any of our builds. Put on one zero, their energies agreed within 0.13 meV per atom in nine of ten, but about one magnetic run in fifty ended in another state."}, "notes": ["The values with spin–orbit coupling rest on a further run, with no atom moved and the spins started along c. All the others leave it out.", "The hull is built from a list of measured and predicted phases of these elements, in the same method. Most of those were relaxed by a learned potential and then loosely by DFT, which in a few left the potential's cell as it was.", "In our tests the cohesive energies of 22 transition metals missed by 0.4 eV per atom on average, and a compound carries its elements' errors in proportion.", "The states at the Fermi level are averaged over about 0.1 eV.", "A label such as La1 counts that element's sites, in the structure's order.", "Our list of phases has no other structure of this formula, so none was compared.", "r²SCAN+rVV10 can give a metal moments that are too large, or that the real one lacks, and can choose the wrong order."], "structure": {"cell": {"a": 4.121, "b": 16.168, "c": 15.629}, "sites": [["La", "4c", 0, 0.1026, 0.25], ["La", "8f", 0, 0.2454, 0.6233], ["La", "8f", 0, 0.4591, 0.1206], ["Co", "4c", 0, 0.3286, 0.25], ["Co", "4c", 0, 0.8924, 0.25], ["Te", "8f", 0, 0.1137, 0.0398]], "relaxed_in": "r²SCAN+rVV10", "before_relaxation": {"source": "a guess, made by putting other elements into another crystal's structure, and relaxing or resizing it with learned potentials", "space_group": "Cmcm", "cell": {"a": 4.152, "b": 16.224, "c": 15.766}, "sites": [["La", "4c", 0, 0.0997, 0.25], ["La", "8f", 0, 0.2445, 0.6256], ["La", "8f", 0, 0.4599, 0.1171], ["Co", "4c", 0, 0.3332, 0.25], ["Co", "4c", 0, 0.8955, 0.25], ["Te", "8f", 0, 0.1147, 0.0408]]}}, "values": {"formation_energy_eV_per_atom": -0.797, "energy_above_hull_meV_per_atom": 54, "cohesive_energy_eV_per_atom": 4.81, "band_gap_eV": 0.0, "states_at_fermi_level_per_eV_per_atom": 0.61, "unenhanced_sommerfeld_coefficient_mJ_per_K2_per_mol_of_atoms": 1.44, "density_g_per_cm3": 6.81, "volume_Å3_per_atom": 28.93, "magnetic_order": "antiferromagnetic", "kind_of_order_is_decided_in_this_method": true, "net_moment_μB_per_formula_unit": 0.0, "formation_energy_with_spin_orbit_eV_per_atom": -0.796, "band_gap_with_spin_orbit_eV": 0.0, "states_at_fermi_level_with_spin_orbit_per_eV_per_atom": 0.61, "dimensions_of_bonding": 3, "is_polar": false, "nearest_neighbours_Å": {"Co–Co": 2.3, "La–Co": 2.92, "La–Te": 3.29}, "neighbours": {"La1": "2 Te at 3.29 Å, 2 Co at 3.40 and 3.65 Å and 10 La (4 at 3.70, 4 at 3.77 and 2 at 4.12 Å)", "La2": "3 Co (1 at 2.98 and 2 at 3.10 Å), 3 Te (1 at 3.32 and 2 at 3.34 Å) and 5 La (2 at 3.77, 2 at 3.90 and 1 at 3.96 Å)", "La3": "3 Co (1 at 2.92 and 2 at 3.08 Å), 4 Te (2 at 3.45 and 2 at 3.48 Å) and 8 La at 3.70 to 4.12 Å", "Co1": "2 Co at 2.30 Å (127° apart) and 7 La (2 at 2.92, 4 at 3.10 and 1 at 3.65 Å)", "Co2": "2 Co at 2.30 Å (127° apart) and 7 La (2 at 2.98, 4 at 3.08 and 1 at 3.40 Å)", "Te": "8 La at 3.29 to 3.48 Å"}, "lowest_mixture_of_other_formulas": [{"formula": "La3CoTe", "space_group": "Pnma", "share_of_atoms": 0.556, "formation_energy_eV_per_atom": -0.774, "structure_is_by_analogy": true}, {"formula": "LaCo", "space_group": "P6_3/mmc", "share_of_atoms": 0.222, "formation_energy_eV_per_atom": -0.054, "structure_is_from": "our own calculations"}, {"formula": "LaTe", "space_group": "Fm-3m", "share_of_atoms": 0.222, "formation_energy_eV_per_atom": -1.842, "structure_is_from": "the Materials Project"}], "energy_above_that_mixture_meV_per_atom": 54}, "notes_on_the_results": {"notes": ["DFT reaches this structure both by itself and after a learned potential has taken the relaxation's first steps. No distortion of lower symmetry was looked for, except any that an order of spins or orbitals brings, so the crystal may be unstable against one.", "Through its 2 Te, La1 shares corners with 14 La (La–Te–La 66 to 143°). Through its 3 Te, La2 shares edges with 4 La, and corners with 13 La (La–Te–La 69 to 152°). Through its 4 Te, La3 shares a face with 1 La, edges with 6 La, and corners with 12 La (La–Te–La 66 to 152°). That count leaves out Co.", "The formation energy is relative to double hcp La, ferromagnetic fcc Co (lower in r²SCAN+rVV10 than its usual form) and trigonal Te.", "The relaxed crystal is itself among the listed phases, one built by analogy with a form of Y₅Co₂Te₂."]}, "run_times": {"relaxation_and_ground_state": ["The learned potential PET-OMat, first guess at the structure, which DFT may not use (18 atoms): 10 s on 4 vCPUs (AMD EPYC).", "r²SCAN+rVV10 single point, 2 runs (18 atoms, 20 k-points, spin-polarised): 38 s to 1.7 min each on 4 vCPUs (AMD EPYC).", "r²SCAN+rVV10 single point, 57 runs: from 16 s (18 atoms, 96 k-points, light settings) to 6.3 min (18 atoms, 96 k-points, spin-polarised, light settings) on 16 vCPUs, summing to 98 min.", "r²SCAN+rVV10 relaxation, 11 runs (spin-polarised): from 46 s (18 atoms, 40 k-points, 5 steps) to 6.3 min (36 atoms, 40 k-points, 13 steps) on 16 vCPUs, summing to 40 min.", "r²SCAN+rVV10 single point (18 atoms, 96 k-points, spin-polarised, light settings): 8.7 min on 16 vCPUs (Intel Xeon).", "r²SCAN+rVV10 single point with band energies (36 atoms, 96 k-points, bands at 78 k-points, spin-polarised): 6.4 min on 16 vCPUs (Intel Xeon).", "r²SCAN+rVV10 single point with density of states (36 atoms, 24 k-points, 192-point k-mesh for the density of states, spin-polarised): 84 s on 16 vCPUs (AMD EPYC).", "r²SCAN+rVV10+SOC single point with density of states (36 atoms, 24 k-points, 192-point k-mesh for the density of states): 10 min on 16 vCPUs (Intel Xeon).", "Together these used 44 vCPU-hours."]}}